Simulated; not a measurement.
{"formula": "Cu2InSn", "space_group": "Pmm2", "property": "relaxed structure and formation energy", "method": {"name": "r²SCAN", "program": "dft", "known_error": "On alloys and other crystals with few anions or none in our tests, it missed measured formation enthalpies by 0.05 eV per atom and volumes by 1.5% on average. Its competing phases and elements may have used any of our builds. Put on one zero, their energies agreed within 0.13 meV per atom in nine of ten, but about one magnetic run in fifty ended in another state."}, "notes": ["A learned potential took the relaxation's first steps, and DFT finished it. No distortion of lower symmetry was looked for, except any that an order of spins or orbitals brings, so the crystal may be unstable against one.", "The values with spin–orbit coupling rest on a further run, with no atom moved. All the others leave it out.", "The hull is built from a list of measured and predicted phases of these elements, in the same method. Most of those were relaxed by a learned potential and then loosely by DFT, which in a few left the potential's cell as it was.", "In our tests the cohesive energies of 22 transition metals missed by 0.4 eV per atom on average, and a compound carries its elements' errors in proportion.", "The states at the Fermi level are averaged over about 0.1 eV.", "A label such as Cu1 counts that element's sites, in the structure's order.", "The formation energy is relative to fcc Cu, tetragonal In and grey Sn.", "r²SCAN puts grey tin, the reference for Sn, about 0.1 eV per atom too far below white tin, the metal (against the real difference in Mehl et al., arXiv:2010.07168). So a metal's formation energy can be about 0.1 eV too high for each Sn atom, as our fit to measured intermetallics also finds, with a wide scatter. That changes its energy above the hull only where elemental Sn is a competing phase."], "structure": {"cell": {"a": 4.52, "b": 5.333, "c": 9.28}, "sites": [["Cu", "1a", 0, 0, 0], ["Cu", "1b", 0, 0.5, 0.4972], ["Cu", "2g", 0, 0.2479, 0.7495], ["Cu", "2g", 0, 0.2498, 0.2492], ["In", "1c", 0.5, 0, 0.1667], ["In", "1c", 0.5, 0, 0.8354], ["In", "1d", 0.5, 0.5, 0.3307], ["Sn", "1a", 0, 0, 0.4973], ["Sn", "1b", 0, 0.5, 0.0007], ["Sn", "1d", 0.5, 0.5, 0.6646]], "relaxed_in": "r²SCAN", "before_relaxation": {"source": "a calculated one, made by putting other elements into a structure from the Materials Project or the Crystallography Open Database and relaxing it with the learned potential PET-OMat", "space_group": "Pmm2", "cell": {"a": 4.612, "b": 5.371, "c": 9.31}, "sites": [["Cu", "1a", 0, 0, 0], ["Cu", "1b", 0, 0.5, 0.4985], ["Cu", "2g", 0, 0.249, 0.7501], ["Cu", "2g", 0, 0.2504, 0.2498], ["In", "1c", 0.5, 0, 0.1675], ["In", "1c", 0.5, 0, 0.8352], ["In", "1d", 0.5, 0.5, 0.3315], ["Sn", "1a", 0, 0, 0.4985], ["Sn", "1b", 0, 0.5, 0.0008], ["Sn", "1d", 0.5, 0.5, 0.6653]]}}, "values": {"formation_energy_eV_per_atom": 0.033, "energy_above_hull_meV_per_atom": 64, "cohesive_energy_eV_per_atom": 3.33, "band_gap_eV": 0.0, "states_at_fermi_level_per_eV_per_atom": 0.38, "unenhanced_sommerfeld_coefficient_mJ_per_K2_per_mol_of_atoms": 0.9, "density_g_per_cm3": 8.03, "volume_Å3_per_atom": 18.64, "magnetic_order": "none", "formation_energy_with_spin_orbit_eV_per_atom": 0.033, "band_gap_with_spin_orbit_eV": 0.0, "states_at_fermi_level_with_spin_orbit_per_eV_per_atom": 0.38, "dimensions_of_bonding": 3, "is_polar": true, "nearest_neighbours_Å": {"Cu–Cu": 2.64, "Cu–Sn": 2.66, "Cu–In": 2.73}, "neighbours": {"Cu1 and Cu4": "2 Sn at 2.66 to 2.67 Å, 4 Cu at 2.66 to 2.67 Å and 4 In at 2.73 to 2.74 Å", "Cu2 and Cu3": "4 Cu at 2.64 to 2.70 Å, 4 Sn at 2.67 to 2.75 Å and 2 In at 2.74 Å", "In1": "6 Cu (4 at 2.73 and 2 at 2.74 Å) and 3 In at 3.07 Å", "In2": "6 Cu (2 at 2.73 and 4 at 2.74 Å), 1 In at 3.07 Å and 2 Sn at 3.10 Å", "In3": "6 Cu (4 at 2.73 and 2 at 2.74 Å), 2 In at 3.07 Å and 1 Sn at 3.10 Å", "Sn1 and Sn2": "6 Cu at 2.66 to 2.69 Å", "Sn3": "6 Cu (2 at 2.74 and 4 at 2.75 Å) and 3 In at 3.10 Å"}, "shortest_distances_of_other_pairs_Å": {"Sn–Sn": 3.82}, "lowest_mixture_of_other_formulas": [{"formula": "Cu7In3", "space_group": "P-1", "share_of_atoms": 0.526, "formation_energy_eV_per_atom": -0.038, "structure_is_from": "the Materials Project"}, {"formula": "Sn", "share_of_atoms": 0.25}, {"formula": "Cu10In7", "space_group": "C2/m", "share_of_atoms": 0.224, "formation_energy_eV_per_atom": -0.051, "structure_is_from": "the Materials Project"}], "energy_above_that_mixture_meV_per_atom": 64}, "notes_on_the_results": {"notes": ["Another structure of this formula, one from Alexandria in space group Pmmn, lies 36 meV per atom below the crystal. That structure has a formation energy of −0.003 eV per atom and 18.5 Å³ per atom, and is listed with 8 atoms in its primitive cell. On its own mesh of k-points, that structure's gap is zero in r²SCAN.", "No lower state came from starting with parallel or opposed spins."]}, "run_times": {"relaxation_and_ground_state": ["r²SCAN single point, 10 runs: from 23 s (12 atoms, 48 k-points, spin-polarised) to 4.2 min (24 atoms, 84 k-points, spin-polarised, light settings) on 4 vCPUs, summing to 11 min.", "r²SCAN single point, 2 runs (spin-polarised, light settings): 9 s (12 atoms, 144 k-points) and 57 s (24 atoms, 72 k-points) on 16 vCPUs (AMD EPYC).", "r²SCAN relaxation (12 atoms, 180 k-points, 4 steps): 79 s on 4 vCPUs (Intel Xeon Platinum 8488C).", "r²SCAN relaxation (12 atoms, 392 k-points, 4 steps): 35 s on 16 vCPUs (AMD EPYC).", "r²SCAN single point with band energies (12 atoms, 180 k-points, bands at 195 k-points): 20 s on 16 vCPUs (AMD EPYC).", "r²SCAN single point with density of states (12 atoms, 108 k-points, 864-point k-mesh for the density of states): 15 s on 16 vCPUs (AMD EPYC).", "r²SCAN+SOC single point with density of states (12 atoms, 108 k-points, 864-point k-mesh for the density of states): 4.2 min on 16 vCPUs (Intel Xeon).", "Together these used 2.6 vCPU-hours."]}}